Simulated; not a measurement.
{"formula": "Li2Tl2ThS4", "space_group": "C2/m", "property": "spin–orbit splittings at the band edges", "method": {"name": "r²SCAN with spin–orbit coupling", "program": "dft", "known_error": "In our tests on 11 semiconductors with no atom heavier than tellurium, r²SCAN's split-off energies were typically 5% under the measured ones (in Carrier and Wei, arXiv:cond-mat/0403409), while its gaps are usually too narrow, and its spin splittings have had only one test against measurement (Sakano et al., arXiv:1205.3005)."}, "notes": ["The bands, and so the gap, were made self-consistent with spin–orbit coupling, with no atom moved.", "The crystal has an inversion, which with time reversal keeps every level twofold, so no band's spins are split.", "Coordinates of k are in the reciprocal axes of the conventional cell.", "The remaining notes are on the crystal's structure and ground state.", "The gap in r²SCAN is typically 20 to 30% too narrow, by our tests.", "With spin–orbit coupling a gap in r²SCAN is usually too narrow, so it needn't be nearer the real one than the gap without."], "values": {"r²SCAN_gap_without_the_coupling_eV": 2.33, "r²SCAN_gap_with_the_coupling_eV": 2.15, "valence_top_at": "zone-boundary point k = (0, 0, 0.5)", "conduction_bottom_at": "near k = (0.5, 0.5, −0.01)", "valence_spin_splitting_meV": 0, "valence_spin_splitting_coefficient_α_eV_Å": 0, "conduction_spin_splitting_meV": 0, "conduction_spin_splitting_coefficient_α_eV_Å": 0}, "structure": {"cell": {"a": 15.019, "b": 4.171, "c": 7.51, "beta": 110.91}, "sites": [["Li", "4i", 0.3155, 0, 0.0102], ["Tl", "4i", 0.142, 0, 0.5668], ["Th", "2a", 0, 0, 0], ["S", "4i", 0.1989, 0, 0.1699], ["S", "4i", 0.4803, 0, 0.231]], "relaxed_in": "r²SCAN", "starting_structure": "a calculated one from the Alexandria database"}, "ground_state": {"method": "r²SCAN", "program": "dft", "energy_above_hull_meV_per_atom": 34, "magnetic_order": "none"}, "notes_on_the_results": {"notes": ["Without the coupling, neither edge is a threefold level that lies clear of the other bands, so no split-off energy is given."]}, "run_times": {"this_property": ["r²SCAN+SOC single point with band energies (9 atoms, 48 k-points, with a search for the band edges over many further k-points): 18 s on 16 vCPUs (Intel Xeon)."]}}